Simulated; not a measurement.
{"formula": "HoRh2", "space_group": "Fd-3m", "property": "electric field gradients and quadrupole couplings", "method": {"name": "r²SCAN", "program": "our DFT code", "known_error": "In our tests on 74 crystals, 83 quadrupole couplings of various elements lay typically 10% from the measured ones, and within 25% four times in five, though small ones can be far off."}, "notes": ["The gradients are for atoms at rest. Vzz is the tensor's principal value of largest size.", "In our tests on five metals of lanthanides with 4f in the core, each relaxed in both codes, our DFT code's and VASP's gradients at atoms other than the lanthanide and Pt differed by up to a quarter, and small ones and their asymmetries by more.", "The remaining notes are on the crystal's structure and ground state.", "Ho is calculated as trivalent, with its 4f electrons held in the core, so their moment and levels are left out. Its PAW file is pslibrary's, regenerated with an added f projector that was set by agreement with VASP."], "values": {"sites": {"Ho": {"Vzz_1e21_V_per_m2": 0.0}, "Rh": {"Vzz_1e21_V_per_m2": -5.68, "asymmetry": 0.0, "Vzz_axis": "along ⟨111⟩"}}}, "structure": {"origin_choice": 2, "cell": {"a": 7.461}, "sites": [["Ho", "8a", 0.125, 0.125, 0.125], ["Rh", "16d", 0.5, 0.5, 0.5]], "relaxed_in": "r²SCAN", "starting_structure": "a measured one from the Crystallography Open Database"}, "ground_state": {"method": "r²SCAN", "program": "our DFT code", "energy_above_hull_meV_per_atom": 0, "magnetic_order_without_4f_moments": "none"}, "notes_on_the_results": {"notes": ["Among the atoms of Rh, Vzz lies along 4 different directions.", "By Löwdin's projections, Rh's d orbitals hold 8.30 electrons, and dxy + dx²−y² − (dxz + dyz)/2 − dz² is +0.19, with z along the axis of Vzz. These counts move charge from anions to cations, so they compare only between sites with like neighbours, and to about 0.03 electron. A positive imbalance makes Vzz more positive, but uneven p orbitals, which aren't counted, often outweigh it."]}, "run_times": {"this_property": ["Our DFT code, r²SCAN single point with electric field gradients, 2 runs (6 atoms): 6 s (12×12×12 k-mesh) and 10 s (16×16×16 k-mesh) on 4 vCPUs (AMD EPYC).", "Our DFT code, r²SCAN single point (6 atoms, 1,024 k-points): 5 s on 4 vCPUs (AMD EPYC).", "Together these used 84 vCPU-seconds."]}}